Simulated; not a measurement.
{"series": "A molecule breaks one of a surface atom's bonds (the etchant: HF; the proton's relay: H₂O; the surface: amorphous SiO₂ with 1.4 free OH per nm²; the site: 1; the atom's end groups at first: F; the kind of bond: one to the solid; the earlier steps' gas: HF)", "what_changes": "the number of earlier steps on that atom", "about": "These values are gathered from the members' own records, and the series may have further members that aren't given here. A pair of members is compared in the methods that have both. The methods disagree on it if two put it in opposite orders, each by more than any stated margin, and it's otherwise too close to tell if one is within that margin. Signs are counted likewise. A percentage is null where the mean size is within the margin. Agreement between methods doesn't show that they're right.", "quantities": [{"quantity": "the barrier from the lowest earlier minimum on the surface to the saddle, in eV", "methods_and_checks": ["Plane-wave PAW DFT on slabs in VASP 6.6.1, with no zero-point terms. A learned potential proposed the structures, r²SCAN+rVV10 converged them, and any other method is a single point on those. Where 17 saddles from the same search were set against experiments, mostly for small molecules on silicon and metals, r²SCAN+rVV10's energy from the gas was off by 0.38 eV on average (70% of their mean size), and too low in 16. Against seven measured activation energies of eliminations from silanes, halodisilanes and germanes in the gas, r²SCAN+rVV10 with zero-point terms was off by 0.18 eV on average (8%), and missed our mark on the changes between like reactions (0.28 eV off, or about 100% of their mean size). On those molecules ωB97M-V (7%) and CCSD(T) (5%) met our marks. The highest step of one atom's removal didn't predict the measured activation energies of eight whole etches of Si and SiO₂, and missed our mark. Three of those, all by halogens or their atoms, had a stage for which no path to a stable product was found, and the other five were off by 0.8 eV on average (about 80%). These checks, and any counts of repeated searches, are from calculations in our DFT code, another code. The quickest 26 of 28 steps that were searched afresh in both codes had the same sort of outcome, though in one a search found only a part of the path. Their r²SCAN+rVV10 barriers and other energies differed by a mean 0.018 eV (under 2%), and by at most 0.05 eV but for two reaction energies (0.13 and 0.28 eV), whose searches probably found different products. The other 2 weren't compared. RPBE has no dispersion term, so can put a state that dispersion binds, as it does a large adsorbed molecule, far too high. The methods' agreement is therefore also counted without it. A value “on a cluster” is a hybrid's on the slab, corrected to the named method on a cluster that is cut from it, and so isn't independent of that hybrid's."], "members": [{"member": "0, (*O)₃SiF, bond to *O (a back bond)", "note": "Its own record lists a doubt.", "r²SCAN+rVV10": 0.38, "HSE06-D3(BJ)": 0.48, "rev-vdW-DF2": 0.39, "RPBE": 0.57, "ωB97M-V on a cluster": 0.44}, {"member": "1, (*O)₂SiF₂, bond to *O (a back bond)", "note": "Its own record lists a doubt.", "r²SCAN+rVV10": 0.97, "HSE06-D3(BJ)": 1.17, "rev-vdW-DF2": 1.04, "RPBE": 1.64, "ωB97M-V on a cluster": 1.12}, {"member": "2, (*O)SiF₃, bond to *O (a back bond)", "note": "Its own record lists a doubt.", "r²SCAN+rVV10": 0.4, "CCSD(T) on a cluster": 0.59, "HSE06-D3(BJ)": 0.51, "rev-vdW-DF2": 0.47, "RPBE": 0.58, "ωB97M-V on a cluster": 0.48}], "agreement": {"margin": 0.03, "all methods but RPBE and ωB97M-V on a cluster and CCSD(T) on a cluster": {"on_each_member's_sign": {"agree": 3, "disagree": 0}, "on_each_pair's_order": {"agree": 2, "disagree": 0, "too_close_to_tell": 1}}, "all methods": {"on_each_member's_sign": {"agree": 3, "disagree": 0}, "on_each_pair's_order": {"agree": 2, "disagree": 0, "too_close_to_tell": 1}}, "HSE06-D3(BJ) against r²SCAN+rVV10": {"on_each_member's_sign": {"agree": 3, "disagree": 0}, "on_each_pair's_order": {"agree": 2, "disagree": 0, "too_close_to_tell": 1}, "mean_difference": 0.137, "mean_absolute_difference_as_percent_of_the_mean_size": 23.4, "mean_absolute_difference_in_changes_between_members_as_percent_of_their_mean_size": 16.9}, "rev-vdW-DF2 against r²SCAN+rVV10": {"on_each_member's_sign": {"agree": 3, "disagree": 0}, "on_each_pair's_order": {"agree": 2, "disagree": 0, "too_close_to_tell": 1}, "mean_difference": 0.05, "mean_absolute_difference_as_percent_of_the_mean_size": 8.6, "mean_absolute_difference_in_changes_between_members_as_percent_of_their_mean_size": 10.2}, "RPBE against r²SCAN+rVV10": {"on_each_member's_sign": {"agree": 3, "disagree": 0}, "on_each_pair's_order": {"agree": 2, "disagree": 0, "too_close_to_tell": 1}, "mean_difference": 0.347, "mean_absolute_difference_as_percent_of_the_mean_size": 59.4, "mean_absolute_difference_in_changes_between_members_as_percent_of_their_mean_size": 83.1}, "ωB97M-V on a cluster against r²SCAN+rVV10": {"on_each_member's_sign": {"agree": 3, "disagree": 0}, "on_each_pair's_order": {"agree": 2, "disagree": 0, "too_close_to_tell": 1}, "mean_difference": 0.0967, "mean_absolute_difference_as_percent_of_the_mean_size": 16.6, "mean_absolute_difference_in_changes_between_members_as_percent_of_their_mean_size": 15.3}}}, {"quantity": "the largest rise on the whole way from the reactants to the products, any desorption included, in eV", "methods_and_checks": ["Plane-wave PAW DFT on slabs in VASP 6.6.1, with no zero-point terms. A learned potential proposed the structures, r²SCAN+rVV10 converged them, and any other method is a single point on those. Where 17 saddles from the same search were set against experiments, mostly for small molecules on silicon and metals, r²SCAN+rVV10's energy from the gas was off by 0.38 eV on average (70% of their mean size), and too low in 16. Against seven measured activation energies of eliminations from silanes, halodisilanes and germanes in the gas, r²SCAN+rVV10 with zero-point terms was off by 0.18 eV on average (8%), and missed our mark on the changes between like reactions (0.28 eV off, or about 100% of their mean size). On those molecules ωB97M-V (7%) and CCSD(T) (5%) met our marks. The highest step of one atom's removal didn't predict the measured activation energies of eight whole etches of Si and SiO₂, and missed our mark. Three of those, all by halogens or their atoms, had a stage for which no path to a stable product was found, and the other five were off by 0.8 eV on average (about 80%). These checks, and any counts of repeated searches, are from calculations in our DFT code, another code. The quickest 26 of 28 steps that were searched afresh in both codes had the same sort of outcome, though in one a search found only a part of the path. Their r²SCAN+rVV10 barriers and other energies differed by a mean 0.018 eV (under 2%), and by at most 0.05 eV but for two reaction energies (0.13 and 0.28 eV), whose searches probably found different products. The other 2 weren't compared. RPBE has no dispersion term, so can put a state that dispersion binds, as it does a large adsorbed molecule, far too high. The methods' agreement is therefore also counted without it. A value “on a cluster” is a hybrid's on the slab, corrected to the named method on a cluster that is cut from it, and so isn't independent of that hybrid's."], "members": [{"member": "0, (*O)₃SiF, bond to *O (a back bond)", "note": "Its own record lists a doubt. It includes the relay's own desorption.", "r²SCAN+rVV10": 0.54, "HSE06-D3(BJ)": 0.48, "rev-vdW-DF2": 0.49, "RPBE": 0.57, "ωB97M-V on a cluster": 0.47}, {"member": "1, (*O)₂SiF₂, bond to *O (a back bond)", "note": "Its own record lists a doubt.", "r²SCAN+rVV10": 0.97, "HSE06-D3(BJ)": 1.17, "rev-vdW-DF2": 1.04, "RPBE": 1.64, "ωB97M-V on a cluster": 1.12}, {"member": "2, (*O)SiF₃, bond to *O (a back bond)", "note": "Its own record lists a doubt. It includes the relay's own desorption.", "r²SCAN+rVV10": 1.4, "CCSD(T) on a cluster": 1.18, "HSE06-D3(BJ)": 1.28, "rev-vdW-DF2": 1.21, "RPBE": 0.58, "ωB97M-V on a cluster": 1.24}], "agreement": {"margin": 0.03, "all methods but RPBE and ωB97M-V on a cluster and CCSD(T) on a cluster": {"on_each_member's_sign": {"agree": 3, "disagree": 0}, "on_each_pair's_order": {"agree": 3, "disagree": 0}}, "all methods": {"on_each_member's_sign": {"agree": 3, "disagree": 0}, "on_each_pair's_order": {"agree": 1, "disagree": 1, "too_close_to_tell": 1}}, "HSE06-D3(BJ) against r²SCAN+rVV10": {"on_each_member's_sign": {"agree": 3, "disagree": 0}, "on_each_pair's_order": {"agree": 3, "disagree": 0}, "mean_difference": 0.00667, "mean_absolute_difference_as_percent_of_the_mean_size": 13.1, "mean_absolute_difference_in_changes_between_members_as_percent_of_their_mean_size": 37.2}, "rev-vdW-DF2 against r²SCAN+rVV10": {"on_each_member's_sign": {"agree": 3, "disagree": 0}, "on_each_pair's_order": {"agree": 3, "disagree": 0}, "mean_difference": -0.0567, "mean_absolute_difference_as_percent_of_the_mean_size": 10.7, "mean_absolute_difference_in_changes_between_members_as_percent_of_their_mean_size": 30.2}, "RPBE against r²SCAN+rVV10": {"on_each_member's_sign": {"agree": 3, "disagree": 0}, "on_each_pair's_order": {"agree": 1, "disagree": 1, "too_close_to_tell": 1}, "mean_difference": -0.04, "mean_absolute_difference_as_percent_of_the_mean_size": 52.2, "mean_absolute_difference_in_changes_between_members_as_percent_of_their_mean_size": 173.3}, "ωB97M-V on a cluster against r²SCAN+rVV10": {"on_each_member's_sign": {"agree": 3, "disagree": 0}, "on_each_pair's_order": {"agree": 3, "disagree": 0}, "mean_difference": -0.0267, "mean_absolute_difference_as_percent_of_the_mean_size": 13.1, "mean_absolute_difference_in_changes_between_members_as_percent_of_their_mean_size": 36.0}}}, {"quantity": "the saddle's energy from the gas, in eV", "methods_and_checks": ["Plane-wave PAW DFT on slabs in VASP 6.6.1, with no zero-point terms. A learned potential proposed the structures, r²SCAN+rVV10 converged them, and any other method is a single point on those. Where 17 saddles from the same search were set against experiments, mostly for small molecules on silicon and metals, r²SCAN+rVV10's energy from the gas was off by 0.38 eV on average (70% of their mean size), and too low in 16. Against seven measured activation energies of eliminations from silanes, halodisilanes and germanes in the gas, r²SCAN+rVV10 with zero-point terms was off by 0.18 eV on average (8%), and missed our mark on the changes between like reactions (0.28 eV off, or about 100% of their mean size). On those molecules ωB97M-V (7%) and CCSD(T) (5%) met our marks. The highest step of one atom's removal didn't predict the measured activation energies of eight whole etches of Si and SiO₂, and missed our mark. Three of those, all by halogens or their atoms, had a stage for which no path to a stable product was found, and the other five were off by 0.8 eV on average (about 80%). These checks, and any counts of repeated searches, are from calculations in our DFT code, another code. The quickest 26 of 28 steps that were searched afresh in both codes had the same sort of outcome, though in one a search found only a part of the path. Their r²SCAN+rVV10 barriers and other energies differed by a mean 0.018 eV (under 2%), and by at most 0.05 eV but for two reaction energies (0.13 and 0.28 eV), whose searches probably found different products. The other 2 weren't compared. RPBE has no dispersion term, so can put a state that dispersion binds, as it does a large adsorbed molecule, far too high. The methods' agreement is therefore also counted without it. A value “on a cluster” is a hybrid's on the slab, corrected to the named method on a cluster that is cut from it, and so isn't independent of that hybrid's."], "members": [{"member": "0, (*O)₃SiF, bond to *O (a back bond)", "note": "Its own record lists a doubt.", "r²SCAN+rVV10": -0.83, "HSE06-D3(BJ)": -0.56, "rev-vdW-DF2": -0.67, "RPBE": 0.4, "ωB97M-V on a cluster": -0.57}, {"member": "1, (*O)₂SiF₂, bond to *O (a back bond)", "note": "Its own record lists a doubt.", "r²SCAN+rVV10": -0.37, "HSE06-D3(BJ)": -0.04, "rev-vdW-DF2": -0.22, "RPBE": 0.99, "ωB97M-V on a cluster": -0.08}, {"member": "2, (*O)SiF₃, bond to *O (a back bond)", "note": "Its own record lists a doubt.", "r²SCAN+rVV10": -1.0, "CCSD(T) on a cluster": -0.54, "HSE06-D3(BJ)": -0.71, "rev-vdW-DF2": -0.76, "RPBE": 0.18, "ωB97M-V on a cluster": -0.72}], "agreement": {"margin": 0.03, "all methods but RPBE and ωB97M-V on a cluster and CCSD(T) on a cluster": {"on_each_member's_sign": {"agree": 3, "disagree": 0}, "on_each_pair's_order": {"agree": 3, "disagree": 0}}, "all methods": {"on_each_member's_sign": {"agree": 0, "disagree": 3}, "on_each_pair's_order": {"agree": 3, "disagree": 0}}, "HSE06-D3(BJ) against r²SCAN+rVV10": {"on_each_member's_sign": {"agree": 3, "disagree": 0}, "on_each_pair's_order": {"agree": 3, "disagree": 0}, "mean_difference": 0.297, "mean_absolute_difference_as_percent_of_the_mean_size": 40.5, "mean_absolute_difference_in_changes_between_members_as_percent_of_their_mean_size": 9.5}, "rev-vdW-DF2 against r²SCAN+rVV10": {"on_each_member's_sign": {"agree": 3, "disagree": 0}, "on_each_pair's_order": {"agree": 3, "disagree": 0}, "mean_difference": 0.183, "mean_absolute_difference_as_percent_of_the_mean_size": 25.0, "mean_absolute_difference_in_changes_between_members_as_percent_of_their_mean_size": 14.3}, "RPBE against r²SCAN+rVV10": {"on_each_member's_sign": {"agree": 0, "disagree": 3}, "on_each_pair's_order": {"agree": 3, "disagree": 0}, "mean_difference": 1.26, "mean_absolute_difference_as_percent_of_the_mean_size": 171.4, "mean_absolute_difference_in_changes_between_members_as_percent_of_their_mean_size": 28.6}, "ωB97M-V on a cluster against r²SCAN+rVV10": {"on_each_member's_sign": {"agree": 3, "disagree": 0}, "on_each_pair's_order": {"agree": 3, "disagree": 0}, "mean_difference": 0.277, "mean_absolute_difference_as_percent_of_the_mean_size": 37.7, "mean_absolute_difference_in_changes_between_members_as_percent_of_their_mean_size": 4.8}}}, {"quantity": "the adsorption energy, in eV", "methods_and_checks": ["Plane-wave PAW DFT on slabs in VASP 6.6.1, with no zero-point terms. A learned potential proposed the structures, r²SCAN+rVV10 converged them, and any other method is a single point on those. Where 17 saddles from the same search were set against experiments, mostly for small molecules on silicon and metals, r²SCAN+rVV10's energy from the gas was off by 0.38 eV on average (70% of their mean size), and too low in 16. Against seven measured activation energies of eliminations from silanes, halodisilanes and germanes in the gas, r²SCAN+rVV10 with zero-point terms was off by 0.18 eV on average (8%), and missed our mark on the changes between like reactions (0.28 eV off, or about 100% of their mean size). On those molecules ωB97M-V (7%) and CCSD(T) (5%) met our marks. The highest step of one atom's removal didn't predict the measured activation energies of eight whole etches of Si and SiO₂, and missed our mark. Three of those, all by halogens or their atoms, had a stage for which no path to a stable product was found, and the other five were off by 0.8 eV on average (about 80%). These checks, and any counts of repeated searches, are from calculations in our DFT code, another code. The quickest 26 of 28 steps that were searched afresh in both codes had the same sort of outcome, though in one a search found only a part of the path. Their r²SCAN+rVV10 barriers and other energies differed by a mean 0.018 eV (under 2%), and by at most 0.05 eV but for two reaction energies (0.13 and 0.28 eV), whose searches probably found different products. The other 2 weren't compared. RPBE has no dispersion term, so can put a state that dispersion binds, as it does a large adsorbed molecule, far too high. The methods' agreement is therefore also counted without it. A value “on a cluster” is a hybrid's on the slab, corrected to the named method on a cluster that is cut from it, and so isn't independent of that hybrid's."], "members": [{"member": "0, (*O)₃SiF, bond to *O (a back bond)", "note": "Its own record lists a doubt.", "r²SCAN+rVV10": -1.21, "HSE06-D3(BJ)": -1.04, "rev-vdW-DF2": -1.06, "RPBE": -0.17, "ωB97M-V on a cluster": -1.01}, {"member": "1, (*O)₂SiF₂, bond to *O (a back bond)", "note": "Its own record lists a doubt.", "r²SCAN+rVV10": -1.34, "HSE06-D3(BJ)": -1.21, "rev-vdW-DF2": -1.26, "RPBE": -0.64, "ωB97M-V on a cluster": -1.2}, {"member": "2, (*O)SiF₃, bond to *O (a back bond)", "note": "Its own record lists a doubt.", "r²SCAN+rVV10": -1.4, "CCSD(T) on a cluster": -1.13, "HSE06-D3(BJ)": -1.22, "rev-vdW-DF2": -1.23, "RPBE": -0.4, "ωB97M-V on a cluster": -1.2}], "agreement": {"margin": 0.03, "all methods but RPBE and ωB97M-V on a cluster and CCSD(T) on a cluster": {"on_each_member's_sign": {"agree": 3, "disagree": 0}, "on_each_pair's_order": {"agree": 2, "disagree": 0, "too_close_to_tell": 1}}, "all methods": {"on_each_member's_sign": {"agree": 3, "disagree": 0}, "on_each_pair's_order": {"agree": 2, "disagree": 1}}, "HSE06-D3(BJ) against r²SCAN+rVV10": {"on_each_member's_sign": {"agree": 3, "disagree": 0}, "on_each_pair's_order": {"agree": 2, "disagree": 0, "too_close_to_tell": 1}, "mean_difference": 0.16, "mean_absolute_difference_as_percent_of_the_mean_size": 12.2, "mean_absolute_difference_in_changes_between_members_as_percent_of_their_mean_size": 26.3}, "rev-vdW-DF2 against r²SCAN+rVV10": {"on_each_member's_sign": {"agree": 3, "disagree": 0}, "on_each_pair's_order": {"agree": 2, "disagree": 0, "too_close_to_tell": 1}, "mean_difference": 0.133, "mean_absolute_difference_as_percent_of_the_mean_size": 10.1, "mean_absolute_difference_in_changes_between_members_as_percent_of_their_mean_size": 47.4}, "RPBE against r²SCAN+rVV10": {"on_each_member's_sign": {"agree": 3, "disagree": 0}, "on_each_pair's_order": {"agree": 2, "disagree": 1}, "mean_difference": 0.913, "mean_absolute_difference_as_percent_of_the_mean_size": 69.4, "mean_absolute_difference_in_changes_between_members_as_percent_of_their_mean_size": 178.9}, "ωB97M-V on a cluster against r²SCAN+rVV10": {"on_each_member's_sign": {"agree": 3, "disagree": 0}, "on_each_pair's_order": {"agree": 2, "disagree": 0, "too_close_to_tell": 1}, "mean_difference": 0.18, "mean_absolute_difference_as_percent_of_the_mean_size": 13.7, "mean_absolute_difference_in_changes_between_members_as_percent_of_their_mean_size": 31.6}}}, {"quantity": "the reaction energy, in eV", "methods_and_checks": ["Plane-wave PAW DFT on slabs in VASP 6.6.1, with no zero-point terms. A learned potential proposed the structures, r²SCAN+rVV10 converged them, and any other method is a single point on those. Where 17 saddles from the same search were set against experiments, mostly for small molecules on silicon and metals, r²SCAN+rVV10's energy from the gas was off by 0.38 eV on average (70% of their mean size), and too low in 16. Against seven measured activation energies of eliminations from silanes, halodisilanes and germanes in the gas, r²SCAN+rVV10 with zero-point terms was off by 0.18 eV on average (8%), and missed our mark on the changes between like reactions (0.28 eV off, or about 100% of their mean size). On those molecules ωB97M-V (7%) and CCSD(T) (5%) met our marks. The highest step of one atom's removal didn't predict the measured activation energies of eight whole etches of Si and SiO₂, and missed our mark. Three of those, all by halogens or their atoms, had a stage for which no path to a stable product was found, and the other five were off by 0.8 eV on average (about 80%). These checks, and any counts of repeated searches, are from calculations in our DFT code, another code. The quickest 26 of 28 steps that were searched afresh in both codes had the same sort of outcome, though in one a search found only a part of the path. Their r²SCAN+rVV10 barriers and other energies differed by a mean 0.018 eV (under 2%), and by at most 0.05 eV but for two reaction energies (0.13 and 0.28 eV), whose searches probably found different products. The other 2 weren't compared. RPBE has no dispersion term, so can put a state that dispersion binds, as it does a large adsorbed molecule, far too high. The methods' agreement is therefore also counted without it. A value “on a cluster” is a hybrid's on the slab, corrected to the named method on a cluster that is cut from it, and so isn't independent of that hybrid's."], "members": [{"member": "0, (*O)₃SiF, bond to *O (a back bond)", "note": "Its own record lists a doubt. It's to the lowest product found. The path's own is -1.96 eV in r²SCAN+rVV10.", "r²SCAN+rVV10": -2.01, "HSE06-D3(BJ)": -1.93, "rev-vdW-DF2": -1.69, "RPBE": -1.38}, {"member": "1, (*O)₂SiF₂, bond to *O (a back bond)", "note": "Its own record lists a doubt.", "r²SCAN+rVV10": -0.89, "HSE06-D3(BJ)": -0.83, "rev-vdW-DF2": -0.85, "RPBE": -0.67, "ωB97M-V on a cluster": -0.87}, {"member": "2, (*O)SiF₃, bond to *O (a back bond)", "note": "Its own record lists a doubt.", "r²SCAN+rVV10": 0.0, "CCSD(T) on a cluster": 0.05, "HSE06-D3(BJ)": 0.06, "rev-vdW-DF2": -0.03, "RPBE": -0.45, "ωB97M-V on a cluster": 0.04}], "agreement": {"margin": 0.03, "all methods but RPBE and ωB97M-V on a cluster and CCSD(T) on a cluster": {"on_each_member's_sign": {"agree": 2, "disagree": 0, "too_close_to_tell": 1}, "on_each_pair's_order": {"agree": 3, "disagree": 0}}, "all methods": {"on_each_member's_sign": {"agree": 2, "disagree": 1}, "on_each_pair's_order": {"agree": 3, "disagree": 0}}, "HSE06-D3(BJ) against r²SCAN+rVV10": {"on_each_member's_sign": {"agree": 2, "disagree": 0, "too_close_to_tell": 1}, "on_each_pair's_order": {"agree": 3, "disagree": 0}, "mean_difference": 0.0667, "mean_absolute_difference_as_percent_of_the_mean_size": 6.9, "mean_absolute_difference_in_changes_between_members_as_percent_of_their_mean_size": 1.0}, "rev-vdW-DF2 against r²SCAN+rVV10": {"on_each_member's_sign": {"agree": 2, "disagree": 0, "too_close_to_tell": 1}, "on_each_pair's_order": {"agree": 3, "disagree": 0}, "mean_difference": 0.11, "mean_absolute_difference_as_percent_of_the_mean_size": 13.4, "mean_absolute_difference_in_changes_between_members_as_percent_of_their_mean_size": 17.4}, "RPBE against r²SCAN+rVV10": {"on_each_member's_sign": {"agree": 2, "disagree": 0, "too_close_to_tell": 1}, "on_each_pair's_order": {"agree": 3, "disagree": 0}, "mean_difference": 0.133, "mean_absolute_difference_as_percent_of_the_mean_size": 44.8, "mean_absolute_difference_in_changes_between_members_as_percent_of_their_mean_size": 53.7}, "ωB97M-V on a cluster against r²SCAN+rVV10": {"on_each_member's_sign": {"agree": 1, "disagree": 0, "too_close_to_tell": 1}, "on_each_pair's_order": {"agree": 1, "disagree": 0}, "mean_difference": 0.03, "mean_absolute_difference_as_percent_of_the_mean_size": 6.7, "mean_absolute_difference_in_changes_between_members_as_percent_of_their_mean_size": 2.2}}}]}